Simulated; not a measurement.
{"formula": "Y2FeCrO6", "space_group": "P2_1/c", "property": "surface energy and band edges", "of": {"face": "(1 1 1)", "termination": "O, with 3 O at 0.16 Å beneath it as cut"}, "method": {"name": "r²SCAN+U (U = 2.5 eV on Fe and 1 eV on Cr) on a slab, with HSE06 for the band edges that are marked so", "program": "dft", "known_error": "Magnets with a gap are untested, and on ten faces of other crystals ionisation energies were on average 0.8 eV too low in r²SCAN and 0.4 eV off in HSE06, and up to 1.7 and 1.1 too low. No slab in those tests had a U."}, "notes": ["The slab was started in the crystal's magnetic order, and no other was tried at the face.", "The band edges are the crystal's own, and leave out the face's states in the gap.", "The moments are sizes, for each element's outermost atoms, however deep those lie. Each is within a sphere whose radius is about 0.4 of its atom's shortest bond, so a change in that bond at the face changes the value by that alone.", "The cut breaks 14.5 Y–O (2.28 to 2.68 Å), 4.8 Cr–O (1.98 Å) and 4.8 Fe–O (2.02 to 2.03 Å) bonds per nm², for the two new faces together.", "With a U, the d or f electrons at a face may have several states, and no other was sought.", "The slab is bare and stoichiometric. A learned potential (PET-OMat) chose its cut and starting positions, from which r²SCAN+U relaxed it, with its middle held. A reconstruction may have been missed.", "The remaining notes are on the crystal's structure and ground state.", "In our tests on oxides, the gap in r²SCAN with a U missed measured ones by 0.5 eV on average, and was about as often too wide as too narrow.", "r²SCAN+U can choose the wrong magnetic order, or give one to a crystal that really has none."], "values": {"surface_energy_J_per_m2": 1.51, "ionisation_energy_eV": 5.84, "electron_affinity_eV": 3.91, "ionisation_energy_hse06_eV": 6.68, "electron_affinity_hse06_eV": 3.58, "gap_at_face_eV": 1.67, "filled_surface_states_above_valence_top_eV": 0.27, "tensile_surface_stress_averaged_over_directions_N_per_m": 1.4, "outer_atoms_move_out_from_slab_middle_A": {"O": -0.16}, "moment_within_spheres_of_topmost_atoms_μB": {"Cr": 2.25, "Fe": 3.75}, "their_moment_within_spheres_in_the_crystal_μB": {"Cr": 2.33, "Fe": 3.97}}, "structure": {"cell": {"a": 5.266, "b": 5.569, "c": 9.229, "beta": 124.71}, "sites": [["Y", "4e", 0.2683, 0.0682, 0.7498], ["Fe", "2a", 0, 0, 0], ["Cr", "2d", 0.5, 0, 0.5], ["O", "4e", 0.1419, 0.0392, 0.2523], ["O", "4e", 0.2513, 0.6948, 0.0563], ["O", "4e", 0.3671, 0.1991, 0.057]], "relaxed_in": "r²SCAN+U (U = 2.5 eV on Fe and 1 eV on Cr)", "starting_structure": "a calculated one from the Materials Project", "slab": {"atoms": 120, "thickness_A": 16.2, "surface_cell": {"a": 7.66, "b": 10.78, "gamma": 92.3}}}, "ground_state": {"method": "r²SCAN+U", "program": "dft", "energy_above_hull_meV_per_atom": 6, "magnetic_order": "ferrimagnetic"}, "run_times": {"this_property": ["The learned potential PET-OMat, first guess at the structure, which DFT may not use (20 atoms): 11 s on 4 vCPUs (AMD EPYC).", "The learned potential PET-OMat, screening and relaxations of candidate slabs, 5 runs: from 76 s (at most 96 atoms, 1 face) to 5.0 min (at most 96 atoms, 14 faces) on 16 vCPUs, summing to 12 min.", "r²SCAN+U relaxation in a fixed cell (80 atoms, 6 k-points, spin-polarised, cell with vacuum, 6 steps): 7 s on one H100 GPU.", "r²SCAN+U relaxation in a fixed cell, 6 runs (spin-polarised, cell with vacuum): from 45 s (60 atoms, 9 k-points, 6 steps) to 2.9 min (120 atoms, 6 k-points, 5 steps) on 16 vCPUs (AMD EPYC), summing to 7.5 min.", "r²SCAN+U relaxation in a fixed cell (40 atoms, 12 k-points, spin-polarised, cell with vacuum, 5 steps): 5.6 min on 4 vCPUs (Intel Xeon Platinum 8375C).", "r²SCAN+U single point, 5 runs (spin-polarised): from 17 s (20 atoms, 60 k-points) to 5.5 min (80 atoms, 6 k-points, cell with vacuum) on 4 vCPUs, summing to 11 min.", "r²SCAN+U single point, 14 runs (spin-polarised): from 14 s (20 atoms, 4×4×4 k-mesh) to 15 min (60 atoms, 110 k-points, cell with vacuum) on 16 vCPUs (AMD EPYC), summing to 25 min.", "r²SCAN+U single point with band energies, 4 runs (spin-polarised, cell with vacuum): from 92 s (60 atoms, 12 k-points, bands at 22 k-points) to 4.0 min (120 atoms, 6 k-points, bands at 17 k-points) on 16 vCPUs (AMD EPYC), summing to 10 min.", "r²SCAN+U single point with band energies (20 atoms, 36 k-points, bands at 1 k-point, spin-polarised): 13 s on 4 vCPUs (AMD EPYC).", "HSE06 single point with band energies (20 atoms, 36 k-points, bands at 5 k-points, spin-polarised): 44 s on 16 vCPUs (AMD EPYC).", "HSE06 single point, 4 runs (spin-polarised, cell with vacuum): from 2.0 min (40 atoms, 6 k-points) to 4.7 min (80 atoms, 4 k-points) on 16 vCPUs (AMD EPYC), summing to 11 min.", "Together these used 19 vCPU-hours and 7 s of an H100.", "These runs were for 5 cuts of its faces together."]}}